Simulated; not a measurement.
{"formula": "Dy2Fe2Si2C", "space_group": "C2/m", "property": "shifts of the vibrations at Γ with pressure", "method": {"name": "harmonic modes at Γ, from force constants by displacements in r²SCAN, in cells with 2% less and more volume, with the shape and atoms relaxed, in the same magnetic order", "program": "Our DFT code, with our own scripts for the modes and their slopes", "known_error": "In our only test on a metal, Sb, the slope was nearly twice the measured one, while in 14 insulators without moments, half of 62 measured slopes, all under 10 cm⁻¹ per GPa, were met within 0.4."}, "notes": ["A Grüneisen parameter is −d ln ν/d ln V, and a slope is that times the frequency over the bulk modulus, both at zero pressure and 0 K.", "In our tests, two codes' Grüneisen parameters differed by up to 0.15 for lines above 170 cm⁻¹, and mostly by up to 0.4 for those from 90 to 150, and none under 90 was compared. For a line near 90 cm⁻¹ that pressure softens fast, they were −5.9 and −4.4.", "In our tests on 20 non-magnetic metals in r²SCAN, 1.5 times the k-points along each axis changed the highest line's Grüneisen parameter by 3% or less in 18, and by 10 and 14% in the other two.", "The magnetic order lowers the symmetry, and so splits some lines. Their means are given.", "The cell's angles change too, so the axes' changes needn't add up to the volume's.", "The k-points can move a metal's low modes far: in our tests a denser mesh raised one by half in one metal, and made a large imaginary one real in another.", "Our tests of these vibrations against measurement had no crystal with a partly filled 4f shell in the core.", "The remaining notes are on the crystal's structure and ground state.", "Dy is calculated as trivalent, with its 4f electrons held in the core, so their moment and levels are left out. Its PAW file is pslibrary's, regenerated with an added f projector that was set by agreement with VASP.", "r²SCAN can give a metal moments that are too large, or that the real one lacks, and can choose the wrong order."], "caution": "Some of these results are doubtful; see the notes after them.", "values": {"highest_mode_slope_cm-1_per_GPa": 5.1, "highest_mode_gruneisen_parameter": 0.66, "least_gruneisen_parameter_of_modes_from_50_cm-1": 0.66, "modes": [{"frequency_cm-1": 105, "symmetry": "Ag", "allowed_in": "Raman", "gruneisen_parameter": 1.6, "slope_cm-1_per_GPa": 1.6, "kinetic_energy_and_motion": "Dy 95%"}, {"frequency_cm-1": 119, "symmetry": "Bg", "allowed_in": "Raman", "gruneisen_parameter": 1.9, "slope_cm-1_per_GPa": 2.1, "kinetic_energy_and_motion": "Dy 100%"}, {"frequency_cm-1": 138, "symmetry": "Ag", "allowed_in": "Raman", "gruneisen_parameter": 1.1, "slope_cm-1_per_GPa": 1.4, "kinetic_energy_and_motion": "Dy 96%"}, {"frequency_cm-1": 148, "symmetry": "Bu", "allowed_in": "infrared", "gruneisen_parameter": 1.6, "slope_cm-1_per_GPa": 2.2, "kinetic_energy_and_motion": "Fe 46%, Dy 35%, Si 19%"}, {"frequency_cm-1": 170, "symmetry": "Bu", "allowed_in": "infrared", "gruneisen_parameter": 1.56, "slope_cm-1_per_GPa": 2.5, "kinetic_energy_and_motion": "Fe 56%, Dy 33%; shifts Fe₂C groups"}, {"frequency_cm-1": 173, "symmetry": "Au", "allowed_in": "infrared", "gruneisen_parameter": 1.76, "slope_cm-1_per_GPa": 2.8, "kinetic_energy_and_motion": "Fe 48%, Dy 35%, Si 17%"}, {"frequency_cm-1": 196, "symmetry": "Bg", "allowed_in": "Raman", "gruneisen_parameter": 1.52, "slope_cm-1_per_GPa": 2.8, "kinetic_energy_and_motion": "Fe 74%, Si 26%; turns Fe₂C groups"}, {"frequency_cm-1": 206, "symmetry": "Ag", "allowed_in": "Raman", "gruneisen_parameter": 1.52, "slope_cm-1_per_GPa": 2.9, "kinetic_energy_and_motion": "Fe 84%, Si 16%; turns Fe₂C groups"}, {"frequency_cm-1": 255, "symmetry": "Ag", "allowed_in": "Raman", "gruneisen_parameter": 2.73, "slope_cm-1_per_GPa": 6.5, "kinetic_energy_and_motion": "Si 76%, Fe 16%"}, {"frequency_cm-1": 284, "symmetry": "Bu", "allowed_in": "infrared", "gruneisen_parameter": 1.2, "slope_cm-1_per_GPa": 3.1, "kinetic_energy_and_motion": "Si 82%"}, {"frequency_cm-1": 318, "symmetry": "Ag", "allowed_in": "Raman", "gruneisen_parameter": 1.56, "slope_cm-1_per_GPa": 4.6, "kinetic_energy_and_motion": "Si 78%, Fe 21%; stretches Fe–Si"}, {"frequency_cm-1": 341, "symmetry": "Bu", "allowed_in": "infrared", "gruneisen_parameter": 1.62, "slope_cm-1_per_GPa": 5.1, "kinetic_energy_and_motion": "Si 70%, Fe 28%; stretches Fe–Si"}, {"frequency_cm-1": 359, "symmetry": "Ag", "allowed_in": "Raman", "gruneisen_parameter": 1.28, "slope_cm-1_per_GPa": 4.3, "kinetic_energy_and_motion": "Fe 77%, Si 22%; stretches Fe–C symmetrically"}, {"frequency_cm-1": 397, "symmetry": "Au", "allowed_in": "infrared", "gruneisen_parameter": 1.38, "slope_cm-1_per_GPa": 5.1, "kinetic_energy_and_motion": "Si 71%, Fe 26%; stretches Fe–Si"}, {"frequency_cm-1": 410, "symmetry": "Bg", "allowed_in": "Raman", "gruneisen_parameter": 1.3, "slope_cm-1_per_GPa": 5.0, "kinetic_energy_and_motion": "Si 74%, Fe 26%; stretches Fe–Si"}, {"frequency_cm-1": 426, "symmetry": "Bu", "allowed_in": "infrared", "gruneisen_parameter": 0.97, "slope_cm-1_per_GPa": 3.9, "kinetic_energy_and_motion": "C 94%; bends Fe₂C groups"}, {"frequency_cm-1": 471, "symmetry": "Au", "allowed_in": "infrared", "gruneisen_parameter": 1.65, "slope_cm-1_per_GPa": 7.2, "kinetic_energy_and_motion": "C 94%; bends Fe₂C groups"}, {"frequency_cm-1": 834, "symmetry": "Bu", "allowed_in": "infrared", "gruneisen_parameter": 0.66, "slope_cm-1_per_GPa": 5.1, "kinetic_energy_and_motion": "C 91%; stretches Fe–C antisymmetrically"}], "bulk_modulus_GPa": 108, "percent_change_of_axes_for_1_percent_of_volume": {"a": 0.38, "b": 0.24, "c": 0.37}}, "structure": {"cell": {"a": 10.674, "b": 3.93, "c": 6.788, "beta": 130.13}, "sites": [["Dy", "4i", 0.4415, 0, 0.7076], ["Fe", "4i", 0.2011, 0, 0.098], ["Si", "4i", 0.1589, 0, 0.7132], ["C", "2a", 0, 0, 0]], "relaxed_in": "r²SCAN", "starting_structure": "a calculated one from the Materials Project"}, "ground_state": {"method": "r²SCAN", "program": "our DFT code", "energy_above_hull_meV_per_atom": 0, "magnetic_order_without_4f_moments": "antiferromagnetic"}, "notes_on_the_results": {"notes": ["If it's really a metal, free electrons largely hide the infrared lines.", "A separate calculation of its harmonic spectrum, by frozen waves, found no imaginary mode at its own wavevectors.", "The remaining notes are on the crystal's structure and ground state.", "In its magnetic order, a distortion shifts atoms by up to 0.02 Å, which is averaged out in the structure that is given."]}, "run_times": {"this_property": ["Our DFT code, r²SCAN relaxation in a fixed cell, 11 runs (14 atoms, 486 k-points, spin-polarised): from 55 s (2 steps) to 1.8 min (4 steps) on 16 vCPUs (AMD EPYC), summing to 15 min.", "Our DFT code, r²SCAN finite-difference Γ-point phonons with their ground state, 3 runs (14 atoms, 486 k-points, spin-polarised): 80 min to 2.2 h each on 16 vCPUs (Intel Xeon), summing to 5.1 h.", "Together these used 85 vCPU-hours."]}}